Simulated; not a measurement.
{"series": "Monolayers of α-In₂Se₃'s type, with X–In–S–In–Se from the bottom", "what_changes": "the element X", "about": "These values are gathered from the members' own records, and the series may have further members that aren't given here. A pair of members is compared in the methods that have both. The methods disagree on it if two put it in opposite orders, each by more than any stated margin, and it's otherwise too close to tell if one is within that margin. Signs are counted likewise. A percentage is null where the mean size is within the margin. Agreement between methods doesn't show that they're right.", "quantities": [{"quantity": "the size of the polarisation, in pC/m", "methods_and_checks": ["Plane-wave PAW DFT in VASP, for free-standing layers with static nuclei, each in its method's own structure. Any values in HSE06 or the RPA are instead single points on the r²SCAN+rVV10 structures. Each layer's type of structure is assumed, and it may never have been made in that form. The cell is hexagonal, with 5 atoms. In the polar form the planes are stacked as AbBcA from the bottom, so that the lower metal is fourfold and the upper one sixfold, and reversal swaps those. The polar shift is the middle anion's height over the metals' mean. A metal counts as sixfold if its second distance to that anion is under 1.38 times its first, unless both metals' are over 1.3 times and they have slid over 0.3 of the lattice constant from the stacking AbCaB. The barrier is the top of the path over the polar form, with that form's lattice held. Polarisations, energies and gaps weren't checked against measurements. r²SCAN+rVV10's polar displacements are 21% off those measured in bulk crystals."], "members": [{"member": "In₂SSe₂ (Se–In–S–In–Se from the bottom)", "note": "In LDA its energies are single points with 18×18 k-points, which is finer than in most cases.", "r²SCAN+rVV10": 13.33, "r²SCAN": 13.1, "PBEsol": 12.2, "LDA": 12.53, "HSE06": 13.69}, {"member": "In₂S₂Se (S–In–S–In–Se from the bottom)", "note": "In r²SCAN+rVV10, r²SCAN, PBEsol and LDA another form lies lower. In LDA its path has a deeper well, and so a climb that is greater than the barrier. Its two polarities differ, and r²SCAN+rVV10's barrier back is 38 meV. In PBEsol and LDA its energies are single points with 18×18 k-points, which is finer than in most cases.", "r²SCAN+rVV10": 12.64, "r²SCAN": 12.46, "PBEsol": 11.18, "LDA": 11.54, "HSE06": 12.99}], "agreement": {"margin": 0.1, "all methods": {"on_each_member's_sign": {"agree": 2, "disagree": 0}, "on_each_pair's_order": {"agree": 1, "disagree": 0}}, "r²SCAN against r²SCAN+rVV10": {"on_each_member's_sign": {"agree": 2, "disagree": 0}, "on_each_pair's_order": {"agree": 1, "disagree": 0}, "mean_difference": -0.205, "mean_absolute_difference_as_percent_of_the_mean_size": 1.6, "mean_absolute_difference_in_changes_between_members_as_percent_of_their_mean_size": 7.2}, "PBEsol against r²SCAN+rVV10": {"on_each_member's_sign": {"agree": 2, "disagree": 0}, "on_each_pair's_order": {"agree": 1, "disagree": 0}, "mean_difference": -1.3, "mean_absolute_difference_as_percent_of_the_mean_size": 10.0, "mean_absolute_difference_in_changes_between_members_as_percent_of_their_mean_size": 47.8}, "LDA against r²SCAN+rVV10": {"on_each_member's_sign": {"agree": 2, "disagree": 0}, "on_each_pair's_order": {"agree": 1, "disagree": 0}, "mean_difference": -0.95, "mean_absolute_difference_as_percent_of_the_mean_size": 7.3, "mean_absolute_difference_in_changes_between_members_as_percent_of_their_mean_size": 43.5}, "HSE06 against r²SCAN+rVV10": {"on_each_member's_sign": {"agree": 2, "disagree": 0}, "on_each_pair's_order": {"agree": 1, "disagree": 0}, "mean_difference": 0.355, "mean_absolute_difference_as_percent_of_the_mean_size": 2.7, "mean_absolute_difference_in_changes_between_members_as_percent_of_their_mean_size": 1.4}}}, {"quantity": "the barrier to uniform reversal with the lattice held, in meV per cell", "methods_and_checks": ["Plane-wave PAW DFT in VASP, for free-standing layers with static nuclei, each in its method's own structure. Any values in HSE06 or the RPA are instead single points on the r²SCAN+rVV10 structures. Each layer's type of structure is assumed, and it may never have been made in that form. The cell is hexagonal, with 5 atoms. In the polar form the planes are stacked as AbBcA from the bottom, so that the lower metal is fourfold and the upper one sixfold, and reversal swaps those. The polar shift is the middle anion's height over the metals' mean. A metal counts as sixfold if its second distance to that anion is under 1.38 times its first, unless both metals' are over 1.3 times and they have slid over 0.3 of the lattice constant from the stacking AbCaB. The barrier is the top of the path over the polar form, with that form's lattice held. Polarisations, energies and gaps weren't checked against measurements. r²SCAN+rVV10's polar displacements are 21% off those measured in bulk crystals."], "members": [{"member": "In₂SSe₂ (Se–In–S–In–Se from the bottom)", "note": "In LDA its energies are single points with 18×18 k-points, which is finer than in most cases.", "r²SCAN+rVV10": 57.05, "r²SCAN": 96.8, "PBEsol": 60.3, "LDA": 54.27, "HSE06": 119.51}, {"member": "In₂S₂Se (S–In–S–In–Se from the bottom)", "note": "In r²SCAN+rVV10, r²SCAN, PBEsol and LDA another form lies lower. In LDA its path has a deeper well, and so a climb that is greater than the barrier. Its two polarities differ, and r²SCAN+rVV10's barrier back is 38 meV. In PBEsol and LDA its energies are single points with 18×18 k-points, which is finer than in most cases.", "r²SCAN+rVV10": 36.99, "r²SCAN": 62.13, "PBEsol": 44.79, "LDA": 39.66, "HSE06": 87.15}], "agreement": {"margin": 0.5, "all methods": {"on_each_member's_sign": {"agree": 2, "disagree": 0}, "on_each_pair's_order": {"agree": 1, "disagree": 0}}, "r²SCAN against r²SCAN+rVV10": {"on_each_member's_sign": {"agree": 2, "disagree": 0}, "on_each_pair's_order": {"agree": 1, "disagree": 0}, "mean_difference": 32.4, "mean_absolute_difference_as_percent_of_the_mean_size": 69.0, "mean_absolute_difference_in_changes_between_members_as_percent_of_their_mean_size": 72.8}, "PBEsol against r²SCAN+rVV10": {"on_each_member's_sign": {"agree": 2, "disagree": 0}, "on_each_pair's_order": {"agree": 1, "disagree": 0}, "mean_difference": 5.52, "mean_absolute_difference_as_percent_of_the_mean_size": 11.8, "mean_absolute_difference_in_changes_between_members_as_percent_of_their_mean_size": 22.7}, "LDA against r²SCAN+rVV10": {"on_each_member's_sign": {"agree": 2, "disagree": 0}, "on_each_pair's_order": {"agree": 1, "disagree": 0}, "mean_difference": -0.055, "mean_absolute_difference_as_percent_of_the_mean_size": 5.8, "mean_absolute_difference_in_changes_between_members_as_percent_of_their_mean_size": 27.2}, "HSE06 against r²SCAN+rVV10": {"on_each_member's_sign": {"agree": 2, "disagree": 0}, "on_each_pair's_order": {"agree": 1, "disagree": 0}, "mean_difference": 56.3, "mean_absolute_difference_as_percent_of_the_mean_size": 119.8, "mean_absolute_difference_in_changes_between_members_as_percent_of_their_mean_size": 61.3}}}, {"quantity": "the energy with sixfold metals and the middle anion centred (AbCaB) over the polar form's, on that form's lattice, in meV per cell", "methods_and_checks": ["Plane-wave PAW DFT in VASP, for free-standing layers with static nuclei, each in its method's own structure. Any values in HSE06 or the RPA are instead single points on the r²SCAN+rVV10 structures. Each layer's type of structure is assumed, and it may never have been made in that form. The cell is hexagonal, with 5 atoms. In the polar form the planes are stacked as AbBcA from the bottom, so that the lower metal is fourfold and the upper one sixfold, and reversal swaps those. The polar shift is the middle anion's height over the metals' mean. A metal counts as sixfold if its second distance to that anion is under 1.38 times its first, unless both metals' are over 1.3 times and they have slid over 0.3 of the lattice constant from the stacking AbCaB. The barrier is the top of the path over the polar form, with that form's lattice held. Polarisations, energies and gaps weren't checked against measurements. r²SCAN+rVV10's polar displacements are 21% off those measured in bulk crystals."], "members": [{"member": "In₂SSe₂ (Se–In–S–In–Se from the bottom)", "note": "In LDA its energies are single points with 18×18 k-points, which is finer than in most cases.", "r²SCAN+rVV10": 167.1, "r²SCAN": 234.17, "PBEsol": 164.58, "LDA": 133.27, "HSE06": 289.21}, {"member": "In₂S₂Se (S–In–S–In–Se from the bottom)", "note": "In r²SCAN+rVV10, r²SCAN, PBEsol and LDA another form lies lower. In LDA its path has a deeper well, and so a climb that is greater than the barrier. Its two polarities differ, and r²SCAN+rVV10's barrier back is 38 meV. In PBEsol and LDA its energies are single points with 18×18 k-points, which is finer than in most cases.", "r²SCAN+rVV10": 89.08, "r²SCAN": 152.73, "PBEsol": 86.1, "LDA": 55.25, "HSE06": 207.86}], "agreement": {"margin": 0.5, "all methods": {"on_each_member's_sign": {"agree": 2, "disagree": 0}, "on_each_pair's_order": {"agree": 1, "disagree": 0}}, "r²SCAN against r²SCAN+rVV10": {"on_each_member's_sign": {"agree": 2, "disagree": 0}, "on_each_pair's_order": {"agree": 1, "disagree": 0}, "mean_difference": 65.4, "mean_absolute_difference_as_percent_of_the_mean_size": 51.0, "mean_absolute_difference_in_changes_between_members_as_percent_of_their_mean_size": 4.4}, "PBEsol against r²SCAN+rVV10": {"on_each_member's_sign": {"agree": 2, "disagree": 0}, "on_each_pair's_order": {"agree": 1, "disagree": 0}, "mean_difference": -2.75, "mean_absolute_difference_as_percent_of_the_mean_size": 2.1, "mean_absolute_difference_in_changes_between_members_as_percent_of_their_mean_size": 0.6}, "LDA against r²SCAN+rVV10": {"on_each_member's_sign": {"agree": 2, "disagree": 0}, "on_each_pair's_order": {"agree": 1, "disagree": 0}, "mean_difference": -33.8, "mean_absolute_difference_as_percent_of_the_mean_size": 26.4, "mean_absolute_difference_in_changes_between_members_as_percent_of_their_mean_size": 0.0}, "HSE06 against r²SCAN+rVV10": {"on_each_member's_sign": {"agree": 2, "disagree": 0}, "on_each_pair's_order": {"agree": 1, "disagree": 0}, "mean_difference": 120.0, "mean_absolute_difference_as_percent_of_the_mean_size": 94.0, "mean_absolute_difference_in_changes_between_members_as_percent_of_their_mean_size": 4.3}}}, {"quantity": "the polar shift, in Å", "methods_and_checks": ["Plane-wave PAW DFT in VASP, for free-standing layers with static nuclei, each in its method's own structure. Any values in HSE06 or the RPA are instead single points on the r²SCAN+rVV10 structures. Each layer's type of structure is assumed, and it may never have been made in that form. The cell is hexagonal, with 5 atoms. In the polar form the planes are stacked as AbBcA from the bottom, so that the lower metal is fourfold and the upper one sixfold, and reversal swaps those. The polar shift is the middle anion's height over the metals' mean. A metal counts as sixfold if its second distance to that anion is under 1.38 times its first, unless both metals' are over 1.3 times and they have slid over 0.3 of the lattice constant from the stacking AbCaB. The barrier is the top of the path over the polar form, with that form's lattice held. Polarisations, energies and gaps weren't checked against measurements. r²SCAN+rVV10's polar displacements are 21% off those measured in bulk crystals."], "members": [{"member": "In₂SSe₂ (Se–In–S–In–Se from the bottom)", "note": "In LDA its energies are single points with 18×18 k-points, which is finer than in most cases.", "r²SCAN+rVV10": 0.399, "r²SCAN": 0.399, "PBEsol": 0.415, "LDA": 0.415}, {"member": "In₂S₂Se (S–In–S–In–Se from the bottom)", "note": "In r²SCAN+rVV10, r²SCAN, PBEsol and LDA another form lies lower. In LDA its path has a deeper well, and so a climb that is greater than the barrier. Its two polarities differ, and r²SCAN+rVV10's barrier back is 38 meV. In PBEsol and LDA its energies are single points with 18×18 k-points, which is finer than in most cases.", "r²SCAN+rVV10": 0.391, "r²SCAN": 0.391, "PBEsol": 0.406, "LDA": 0.406}], "agreement": {"margin": 0.01, "all methods": {"on_each_member's_sign": {"agree": 2, "disagree": 0}, "on_each_pair's_order": {"agree": 0, "disagree": 0, "too_close_to_tell": 1}}, "r²SCAN against r²SCAN+rVV10": {"on_each_member's_sign": {"agree": 2, "disagree": 0}, "on_each_pair's_order": {"agree": 0, "disagree": 0, "too_close_to_tell": 1}, "mean_difference": 0.0, "mean_absolute_difference_as_percent_of_the_mean_size": 0.0, "mean_absolute_difference_in_changes_between_members_as_percent_of_their_mean_size": null}, "PBEsol against r²SCAN+rVV10": {"on_each_member's_sign": {"agree": 2, "disagree": 0}, "on_each_pair's_order": {"agree": 0, "disagree": 0, "too_close_to_tell": 1}, "mean_difference": 0.0155, "mean_absolute_difference_as_percent_of_the_mean_size": 3.9, "mean_absolute_difference_in_changes_between_members_as_percent_of_their_mean_size": null}, "LDA against r²SCAN+rVV10": {"on_each_member's_sign": {"agree": 2, "disagree": 0}, "on_each_pair's_order": {"agree": 0, "disagree": 0, "too_close_to_tell": 1}, "mean_difference": 0.0155, "mean_absolute_difference_as_percent_of_the_mean_size": 3.9, "mean_absolute_difference_in_changes_between_members_as_percent_of_their_mean_size": null}}}, {"quantity": "the gap, in eV", "methods_and_checks": ["Plane-wave PAW DFT in VASP, for free-standing layers with static nuclei, each in its method's own structure. Any values in HSE06 or the RPA are instead single points on the r²SCAN+rVV10 structures. Each layer's type of structure is assumed, and it may never have been made in that form. The cell is hexagonal, with 5 atoms. In the polar form the planes are stacked as AbBcA from the bottom, so that the lower metal is fourfold and the upper one sixfold, and reversal swaps those. The polar shift is the middle anion's height over the metals' mean. A metal counts as sixfold if its second distance to that anion is under 1.38 times its first, unless both metals' are over 1.3 times and they have slid over 0.3 of the lattice constant from the stacking AbCaB. The barrier is the top of the path over the polar form, with that form's lattice held. Polarisations, energies and gaps weren't checked against measurements. r²SCAN+rVV10's polar displacements are 21% off those measured in bulk crystals."], "members": [{"member": "In₂SSe₂ (Se–In–S–In–Se from the bottom)", "note": "In LDA its energies are single points with 18×18 k-points, which is finer than in most cases.", "r²SCAN+rVV10": 1.282, "r²SCAN": 1.304, "PBEsol": 0.878, "PBEsol with spin–orbit coupling": 0.75, "LDA": 0.821, "HSE06": 1.643}, {"member": "In₂S₂Se (S–In–S–In–Se from the bottom)", "note": "In r²SCAN+rVV10, r²SCAN, PBEsol and LDA another form lies lower. In LDA its path has a deeper well, and so a climb that is greater than the barrier. Its two polarities differ, and r²SCAN+rVV10's barrier back is 38 meV. In PBEsol and LDA its energies are single points with 18×18 k-points, which is finer than in most cases.", "r²SCAN+rVV10": 0.896, "r²SCAN": 0.92, "PBEsol": 0.513, "PBEsol with spin–orbit coupling": 0.387, "LDA": 0.452, "HSE06": 1.279}], "agreement": {"margin": 0.02, "all methods": {"on_each_member's_sign": {"agree": 2, "disagree": 0}, "on_each_pair's_order": {"agree": 1, "disagree": 0}}, "r²SCAN against r²SCAN+rVV10": {"on_each_member's_sign": {"agree": 2, "disagree": 0}, "on_each_pair's_order": {"agree": 1, "disagree": 0}, "mean_difference": 0.023, "mean_absolute_difference_as_percent_of_the_mean_size": 2.1, "mean_absolute_difference_in_changes_between_members_as_percent_of_their_mean_size": 0.5}, "PBEsol against r²SCAN+rVV10": {"on_each_member's_sign": {"agree": 2, "disagree": 0}, "on_each_pair's_order": {"agree": 1, "disagree": 0}, "mean_difference": -0.394, "mean_absolute_difference_as_percent_of_the_mean_size": 36.1, "mean_absolute_difference_in_changes_between_members_as_percent_of_their_mean_size": 5.4}, "PBEsol with spin–orbit coupling against r²SCAN+rVV10": {"on_each_member's_sign": {"agree": 2, "disagree": 0}, "on_each_pair's_order": {"agree": 1, "disagree": 0}, "mean_difference": -0.52, "mean_absolute_difference_as_percent_of_the_mean_size": 47.8, "mean_absolute_difference_in_changes_between_members_as_percent_of_their_mean_size": 6.0}, "LDA against r²SCAN+rVV10": {"on_each_member's_sign": {"agree": 2, "disagree": 0}, "on_each_pair's_order": {"agree": 1, "disagree": 0}, "mean_difference": -0.453, "mean_absolute_difference_as_percent_of_the_mean_size": 41.6, "mean_absolute_difference_in_changes_between_members_as_percent_of_their_mean_size": 4.4}, "HSE06 against r²SCAN+rVV10": {"on_each_member's_sign": {"agree": 2, "disagree": 0}, "on_each_pair's_order": {"agree": 1, "disagree": 0}, "mean_difference": 0.372, "mean_absolute_difference_as_percent_of_the_mean_size": 34.2, "mean_absolute_difference_in_changes_between_members_as_percent_of_their_mean_size": 5.7}}}]}